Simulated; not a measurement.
{"material": "amorphous In₆₈Si₂₆Al₆ oxide", "nominal_atomic_percent": {"Al": 2.28, "In": 25.86, "O": 61.98, "Si": 9.89}, "how_its_cells_were_made": "The learned potential PET-MAD-S 1.6 cooled 6 melts of about 100 atoms (starting temperature 3700 to 3900 K) at 82 to 87 K/ps, with its pressure corrected to DFT's, to 45% of their starting temperature, and then to 300 K in a few ps. VASP, in r²SCAN+rVV10 without spin, then relaxed each glass's atoms and volume at 0 K. Springs kept the hot anions from pairing. So fast a quench leaves more disorder than a real glass has, and the composition may really crystallise or unmix.", "cell": "Number 2 of 6. One cell's values scatter about the glass's.", "atoms_in_the_cell": {"Al": 2, "In": 26, "O": 62, "Si": 10}, "structure": {"method": "A learned potential's quench, last relaxed in r²SCAN+rVV10 by our DFT code.", "cubic_cell_side_angstrom": 10.91, "positions_angstrom": {"Al": [[2.55, 7.18, 8.83], [7.04, 6.59, 3.98]], "In": [[4.14, 1.35, 3.5], [6.69, 3.22, 5.04], [8.42, 8.68, 1.94], [4.22, 1.14, 7.26], [10.66, 8.46, 9.88], [3.03, 1.36, 0.28], [3.54, 5.98, 5.2], [8.72, 3.93, 7.61], [4.1, 9.72, 9.4], [5.16, 8.12, 6.69], [1.57, 3.72, 3.79], [8.55, 0.58, 8.18], [5.82, 10.66, 1.02], [9.55, 5.1, 4.48], [10.73, 5.5, 1.37], [6.46, 3.79, 2.01], [4.91, 8.53, 3.57], [7.55, 8.25, 9.35], [2.07, 8.61, 1.03], [0.81, 2.68, 8.69], [9.39, 1.35, 5.25], [0.83, 0.03, 2.95], [4.95, 5.91, 10.1], [1.94, 9.13, 6.16], [8.93, 8.37, 6.33], [5.87, 2.45, 9.88]], "O": [[8.92, 5.01, 9.33], [7.25, 1.08, 5.0], [3.56, 7.34, 2.07], [2.07, 1.49, 7.25], [2.18, 5.08, 1.34], [4.29, 1.01, 9.32], [8.73, 5.67, 1.05], [6.1, 9.62, 10.18], [1.57, 0.02, 5.06], [8.73, 3.34, 5.48], [7.92, 2.42, 2.45], [3.58, 9.76, 7.35], [10.83, 6.61, 3.32], [9.19, 10.51, 6.45], [8.84, 8.51, 0.01], [9.68, 1.4, 0.68], [9.79, 9.11, 3.35], [7.37, 4.91, 3.62], [2.81, 2.4, 4.85], [4.31, 7.61, 8.87], [7.02, 7.99, 7.41], [10.23, 5.37, 6.58], [4.8, 10.39, 2.78], [10.68, 4.07, 2.95], [2.32, 1.44, 2.33], [4.84, 5.2, 1.2], [7.46, 2.24, 8.64], [6.74, 7.76, 2.66], [1.89, 8.63, 9.58], [1.61, 6.92, 7.37], [1.61, 5.23, 5.37], [5.2, 1.76, 0.86], [4.41, 5.71, 7.02], [0.46, 10.27, 0.9], [3.45, 10.13, 0.44], [1.09, 1.29, 10.21], [3.37, 4.95, 3.44], [0.35, 2.33, 5.23], [5.31, 3.01, 3.53], [6.87, 4.69, 6.78], [5.47, 6.74, 4.71], [0.52, 4.27, 10.53], [0.54, 7.29, 0.54], [7.82, 10.75, 1.77], [3.01, 3.28, 10.39], [9.99, 10.63, 9.54], [1.49, 4.39, 7.89], [9.87, 0.88, 3.23], [3.47, 8.1, 5.23], [5.23, 4.22, 8.93], [9.48, 8.09, 8.29], [6.28, 9.35, 5.14], [4.72, 0.5, 5.34], [6.32, 0.04, 7.31], [4.98, 3.03, 6.59], [8.48, 6.95, 4.9], [0.18, 8.31, 5.42], [6.9, 6.46, 10.23], [1.44, 8.9, 3.12], [7.01, 3.95, 0.04], [9.96, 2.19, 7.76], [2.79, 5.84, 9.94]], "Si": [[3.54, 5.71, 2.03], [8.77, 1.17, 2.03], [2.09, 4.54, 10.67], [6.26, 10.88, 5.68], [0.92, 5.46, 6.85], [10.72, 0.46, 10.78], [1.68, 1.55, 5.68], [7.99, 5.24, 10.59], [5.36, 4.43, 7.33], [0.09, 8.14, 3.78]]}}, "density": {"method": "The volume that VASP's r²SCAN+rVV10 gave after the learned potential's quench.", "known_error": "It was 4% from the measured density (root mean square) in 45 oxide glasses and dense films.", "g_per_cm3": 5.51}, "thermal_conductivity": {"method": "Calculated by the harmonic theory of Allen and Feldman, in r²SCAN+rVV10 without spin, by our plane-wave PAW DFT code. That relaxed the cell's atoms again at its volume, to 0.003 eV/Å, and found its force constants by perturbation theory, at 500 eV and Γ. They were interpolated to 4×4×4 wavevectors, with the long-ranged forces of the Born charges. A mode's diffusivity sums its couplings to the others by the heat flux, and we gave that sum's delta function a Gaussian's standard deviation of 1.1 meV, which is four spacings of the lower half of the modes. The modes have Bose–Einstein statistics, and the structure is frozen at every temperature. Anharmonicity, the long free paths of sound waves, any electrons' heat and a film's interfaces are left out.", "known_error": "It usually reads low, and it failed its check on films. For about 55 bulk oxide glasses at room temperature, it gave a median 0.8 of the measured value, and 0.65 to 1.1 for eight in ten. About a quarter of those were measured as diffusivities, which we multiplied by our own heat capacities. For 19 oxide and nitride films the median was 0.8 too, but that range was 0.5 to 1.6, and it predicted the changes between one laboratory's films no better than assuming none. In–Zn and In–Ga–Zn oxides read 0.45 to 0.75, and no oxide of Hf or Zr could be checked. Other temperatures are nearly unchecked, and the cold values can be much lower still, as Si₃N₄'s was at 100 K.", "at_300_k_w_per_m_k": 0.63, "along_x_y_and_z_at_300_k_w_per_m_k": [0.632, 0.589, 0.669], "by_temperature_w_per_m_k": {"100 K": 0.388, "150 K": 0.489, "200 K": 0.554, "250 K": 0.599, "300 K": 0.63, "400 K": 0.67, "500 K": 0.693, "600 K": 0.707}}, "dielectric_response": {"method": "Perturbation theory in r²SCAN+rVV10 by our DFT code, on a shifted 2×2×2 mesh, with the ions' part from the harmonic modes at Γ. One soft mode can dominate that part in a cell.", "known_error": "These weren't themselves checked against measurements. In 356 oxide cells both constants were a median 2% above those of a method in VASP, whose static constant erred by about 25% against measured oxides. That one was 1.6 to 1.8 times too high for five of nine films with much La or Zr, and only 0.4 to 0.6 of the four highest measured constants, those of Nb₂O₅, SrTa₂O₆, LaLuO₃ and a bismuth borate.", "electronic_dielectric_constant": 3.69, "static_dielectric_constant": 13.0, "mean_born_charges_e": {"Al": 2.7, "In": 3.25, "O": -1.96, "Si": 3.16}}, "run_times": ["r²SCAN+rVV10 relaxation, perturbation theory with a field and Allen–Feldman sums in our DFT code (100 atoms): 642 s on 16 vCPUs (AMD EPYC)."]}